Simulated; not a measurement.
{"formula": "La5CoIn", "space_group": "P4/mmm", "property": "magnetocrystalline anisotropy and orbital moments", "method": {"name": "r²SCAN with spin–orbit coupling, in the projected form, by second variation, summed by tetrahedra", "program": "dft", "known_error": "On 20 ferromagnetic metals in our tests, given their measured structures and orders, it had the measured easy direction for 16 and the anisotropy constant within a factor of two for 10, but another order can reverse its sign. r²SCAN has no unique form for spins that can tilt. On 60 random magnets with small cells, in the DFT code but with smearing, older PAW data and coarser k-meshes, the spin–orbit part in its multicollinear form, which we trust less, differed from the projected form's by a median of 21%, and had the other sign for 6. In the projected form, second variation came within 10% of self-consistent runs for 56 of the 58 of those that had both."}, "notes": ["In the calculated order, spins are opposed in all of the Co–Co pairs at 5.08 Å and in none at 7.19 Å. The real crystal's pattern can be another.", "The anisotropy is for 0 K, and includes the dipolar energy. We haven't tested the orbital moments against measurements.", "An element's sites are numbered as they come in the structure.", "The remaining notes are on the crystal's structure and ground state.", "r²SCAN puts the magnetic metals Cr, Fe and Co too low in energy beside many of their compounds, so one that has been made can seem unstable, most of all where that element is among its competing phases.", "r²SCAN can give a metal moments that are too large, or that the real one lacks, and can choose the wrong order."], "values": {"anisotropy_constant_MJ_per_m3": -0.27, "anisotropy_energy_meV_per_magnetic_atom": -0.36, "easy_plane_at_right_angles_to": "c", "direction_is_clear_of_the_k_point_error": true, "orbital_moments_μB": {"spins along c": {"La1": -0.016, "Co": 0.053}, "spins along a": {"La1": -0.019, "Co": 0.053}}}, "structure": {"cell": {"a": 5.083, "c": 8.247}, "sites": [["La", "1a", 0, 0, 0], ["La", "4i", 0, 0.5, 0.307], ["Co", "1b", 0, 0, 0.5], ["In", "1c", 0.5, 0.5, 0]], "relaxed_in": "r²SCAN", "starting_structure": "a calculated one from the Alexandria database"}, "ground_state": {"method": "r²SCAN", "program": "dft", "energy_above_hull_meV_per_atom": 64, "magnetic_order": "antiferromagnetic"}, "notes_on_the_results": {"notes": ["Spin–orbit coupling is added to the collinear state by second variation. In r²SCAN the spin moments within atomic spheres are La1 ±0.29, Co ±1.30 μB.", "The spins lie in the plane at right angles to c. Along c they cost 0.362 meV per magnetic atom more, so K = −0.272 MJ/m³, to within about 0.027 from the k-points and how they are summed.", "In meV per magnetic atom, the energy along a less that along c is made of −0.328 from spin–orbit coupling in second variation with smearing, −0.033 from removing the smearing and −0.001 from the dipolar fields between the atoms (without a sample's shape). Half the change in each element's spin–orbit energy is La −0.246, Co −0.053, In −0.021. That splits what two elements cause together equally between them, and would add up to the first part if second order were exact.", "Orbital moments are means over a site's atoms, projected on orthogonalised (Löwdin) atomic orbitals, in second variation, and positive where parallel to the atom's spin.", "The dipolar part is summed over the spin density of the run without spin–orbit coupling. It leaves out each atom's field on itself, taking an atom to be all the points that lie nearest to it. With touching spheres as the atoms, it would be +0.000 meV per magnetic atom, in place of −0.001.", "In its projected form, r²SCAN sees the spin density only along the direction that is being tested, so a tilt of the spins away from that direction has no exchange field.", "The finest k-mesh has 864 points. The directions' energies are summed on it by tetrahedra, which have no smearing but converge more slowly with the k-mesh. The density, the spin and orbital moments and the elements' shares have a Gaussian smearing of 0.1 eV. The PAW data and the cutoff, of 561 eV, are the defaults of the DFT code."]}, "run_times": {"this_property": ["r²SCAN single point (14 atoms, 108 k-points, spin-polarised): 44 s on 4 vCPUs (Intel Xeon).", "NumPy and SciPy, dipolar sum over the spin density: 10 s on 4 vCPUs (Intel Xeon).", "r²SCAN single point with force-theorem magnetic anisotropy, continued from the converged state (14 atoms, 108 k-points, 864-point k-mesh for the non-self-consistent bands, spin-polarised): 7.6 min on 4 vCPUs (Intel Xeon).", "Together these used 34 vCPU-minutes."]}}